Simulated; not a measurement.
{"formula": "NiRhSe4", "space_group": "P2/m", "property": "one free layer's structure and bands, and the energy to peel it off the crystal", "method": {"name": "r²SCAN+rVV10", "program": "dft", "known_error": "In our tests its exfoliation energies lay within the wide scatter of measurements for three crystals and 35% under the one measurement for a fourth, and of gapless layers only graphene has been compared, whose work function it put 0.3 eV too low."}, "notes": ["Energies are for each Å² that the layer has in the crystal.", "The layer's values leave out spin–orbit coupling.", "The shortest contact between the crystal's layers is Se–Se.", "The layer was relaxed with about 14 Å of vacuum between its images, keeping its symmetry, and wasn't tested for distortions or unstable vibrations. Its cell is converged to about 0.3% by its stress, with any steps made between relaxations in fixed cells.", "The space group and the ground state are the bulk crystal's, as are the sizes of the errors in the later notes, though their warnings about the method hold for the layer too."], "structure": {"free_layer": {"layer_group_in_its_standard_setting": "p2/m11", "cell": {"a": 3.489, "b": 6.01, "gamma": 90.0}, "columns": ["element", "x", "y", "height_Å"], "atoms": [["Ni", 0.0, 0.0, 0.0], ["Rh", 0.5, 0.5, 0.0], ["Se", 0.0, 0.3233, -1.387], ["Se", 0.5, 0.8476, -1.319], ["Se", 0.5, 0.1524, 1.319], ["Se", 0.0, 0.6767, 1.387]], "relaxed_in": "r²SCAN+rVV10"}, "bulk_crystal": {"cell": {"a": 4.977, "b": 3.622, "c": 6.228, "beta": 90.57}, "sites": [["Ni", "1a", 0, 0, 0], ["Rh", "1f", 0, 0.5, 0.5], ["Se", "2m", 0.2617, 0, 0.332], ["Se", "2n", 0.2406, 0.5, 0.846]], "relaxed_in": "r²SCAN+rVV10", "starting_structure": "a calculated one from the Alexandria database"}}, "values": {"exfoliation_energy_meV_per_Å2": 40.9, "exfoliation_energy_meV_per_atom": 154, "layer_band_gap_eV": 0.0, "layer_states_at_fermi_level_per_eV_per_atom": 0.57, "layer_work_function_eV": 5.6, "layer_magnetic_order": "none", "layer_thickness_between_outermost_nuclei_Å": 2.77, "layer_strain_when_freed_percent": {"least": -3.7, "greatest": -3.5}, "layer_spacing_in_the_crystal_Å": 4.98, "shortest_contact_between_layers_Å": 3.15}, "ground_state": {"method": "r²SCAN+rVV10", "program": "dft", "energy_above_hull_meV_per_atom": 26, "magnetic_order": "none"}, "run_times": {"this_property": ["r²SCAN+rVV10 single point, 13 runs (6 atoms): from 14 s to 40 s (both of those: 1,890 k-points) on 16 vCPUs (AMD EPYC), summing to 5.0 min.", "r²SCAN+rVV10 single point, 2 runs (6 atoms, cell with vacuum): 20 s (144 k-points) and 23 s (135 k-points) on 4 vCPUs (AMD EPYC).", "r²SCAN+rVV10 relaxation in a fixed cell, 10 runs (6 atoms, 135 k-points, cell with vacuum): from 10 s (4 steps) to 16 s (5 steps) on 16 vCPUs (AMD EPYC), summing to 2.1 min.", "r²SCAN+rVV10 single point with band energies (6 atoms, 144 k-points, bands at 201 k-points, cell with vacuum): 16 s on 16 vCPUs (AMD EPYC).", "Together these used 2.0 vCPU-hours."]}}